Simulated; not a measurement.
{"formula": "Th2Ru6C5", "space_group": "P4/mbm", "property": "relaxed structure and formation energy", "method": {"name": "r²SCAN", "program": "our DFT code", "known_error": "On alloys and other crystals with few anions or none in our tests, it missed measured formation enthalpies by 0.05 eV per atom and volumes by 1.5% on average. Its competing phases and elements may have used any of our builds. Put on one zero, their energies agreed within 0.13 meV per atom in nine of ten, but about one magnetic run in fifty ended in another state."}, "notes": ["A learned potential took the relaxation's first steps, and DFT finished it. No distortion of lower symmetry was looked for, except any that an order of spins or orbitals brings, so the crystal may be unstable against one.", "The values with spin–orbit coupling rest on a further run, with no atom moved. All the others leave it out. In our tests on ThN and ThTe, the coupling raised the formation energy by 0.01 eV per atom in our DFT code, but by 0.06 and 0.03 in VASP.", "The hull is built from a list of measured and predicted phases of these elements, in the same method. Most of those were relaxed by a learned potential and then loosely by DFT, which in a few left the potential's cell as it was.", "In our tests the cohesive energies of 22 transition metals missed by 0.4 eV per atom on average, and a compound carries its elements' errors in proportion.", "In our tests the cohesive energies of Th to Cm missed by up to 1 eV per atom.", "The states at the Fermi level are averaged over about 0.1 eV.", "A label such as Ru1 counts that element's sites, in the structure's order.", "Our list of phases has no other structure of this formula, so none was compared.", "Thorium has no stable isotope, so this crystal is radioactive."], "values": {"formation_energy_eV_per_atom": -0.258, "energy_above_hull_meV_per_atom": 0, "cohesive_energy_eV_per_atom": 7.01, "band_gap_eV": 0.0, "states_at_fermi_level_per_eV_per_atom": 0.51, "unenhanced_sommerfeld_coefficient_mJ_per_K2_per_mol_of_atoms": 1.2, "density_g_per_cm3": 10.84, "volume_Å3_per_atom": 13.32, "magnetic_order": "none", "formation_energy_with_spin_orbit_eV_per_atom": -0.259, "band_gap_with_spin_orbit_eV": 0.0, "states_at_fermi_level_with_spin_orbit_per_eV_per_atom": 0.51, "dimensions_of_bonding": 3, "is_polar": false, "nearest_neighbours_Å": {"C–C": 1.43, "Ru–C": 2.03, "Th–C": 2.68}, "neighbours": {"Th": "6 C (2 at 2.68 and 4 at 2.85 Å) and 12 Ru at 3.06 to 3.37 Å", "Ru1": "2 C at 2.09 Å (180° apart), 8 Ru at 2.91 Å and 4 Th at 3.37 Å", "Ru2": "4 C at 2.13 Å, 4 Ru at 2.71 Å and 4 Th at 3.06 Å", "Ru3": "3 C (1 at 2.03 and 2 at 2.08 Å), 6 Ru at 2.71 to 2.91 Å and 4 Th (2 at 3.14 and 2 at 3.23 Å)", "C1": "6 Ru (4 at 2.03 and 2 at 2.09 Å)", "C2": "1 C at 1.43 Å, 3 Ru (2 at 2.08 and 1 at 2.13 Å) and 3 Th (1 at 2.68 and 2 at 2.85 Å)"}, "lowest_mixture_of_other_formulas": [{"formula": "ThRu3C", "space_group": "Pm-3m", "share_of_atoms": 0.769, "formation_energy_eV_per_atom": -0.301, "structure_is_from": "the Materials Project"}, {"formula": "C", "share_of_atoms": 0.231}], "energy_above_that_mixture_meV_per_atom": -26}, "measured": ["Measured at an unlisted temperature: a = 9.113 Å and c = 4.186 Å (Kristallografiya 35, 199, 1990; COD 1534484). The relaxed volume is 0.4% smaller. In the measured cell, the relaxed fractional coordinates put every atom within 0.08 Å of its measured place. One C atom's nearest C in the measured crystal lies at 1.52 Å, and in the relaxed one those two lie 1.43 Å apart. Either the calculation or the measurement may be at fault, since published coordinates are often much less sure than the cell.", "Measured: volume 13.37 Å³/atom (diffraction)."], "structure": {"cell": {"a": 9.103, "c": 4.179}, "sites": [["Th", "4g", 0.1736, 0.6736, 0], ["Ru", "2a", 0, 0, 0], ["Ru", "2c", 0, 0.5, 0.5], ["Ru", "8j", 0.0714, 0.2115, 0.5], ["C", "2b", 0, 0, 0.5], ["C", "8k", 0.374, 0.874, 0.1712]], "relaxed_in": "r²SCAN", "before_relaxation": {"source": "a measured one from the Crystallography Open Database", "space_group": "P4/mbm", "cell": {"a": 9.113, "c": 4.186}, "sites": [["Th", "4g", 0.1737, 0.6737, 0], ["Ru", "2a", 0, 0, 0], ["Ru", "2c", 0, 0.5, 0.5], ["Ru", "8j", 0.0708, 0.2113, 0.5], ["C", "2b", 0, 0, 0.5], ["C", "8k", 0.369, 0.869, 0.181]]}}, "notes_on_the_results": {"notes": ["Through its 6 C, Th shares a face with 1 Th, edges with 4 Th and 2 Ru, and corners with 14 Ru. Through its 2 C, Ru1 shares corners with 10 Ru (Ru–C–Ru 90 to 180°). Through its 4 C, Ru2 shares edges with 4 Th and 4 Ru, and corners with 4 Th. Through its 3 C, Ru3 shares edges with 2 Ru, and corners with 6 Th and 5 Ru (Ru–C–Ru 90 to 180°).", "The formation energy is relative to fcc Th, hcp Ru and graphite.", "The relaxed crystal is itself among the listed phases, one from the Materials Project, and the Materials Project or the COD lists a sample in its space group.", "No lower state came from starting with parallel or opposed spins. The first, coarse run had moments, which died in the relaxation."]}, "run_times": {"relaxation_and_ground_state": ["The learned potential PET-MAD, first guess at the structure, which DFT may not use (26 atoms): 10 s on 4 vCPUs (Intel Xeon).", "Our DFT code, r²SCAN single point, 4 runs (26 atoms): from 20 s (96 k-points, light settings) to 28 s (24 k-points, spin-polarised) on 4 vCPUs (AMD EPYC), summing to 91 s.", "Our DFT code, r²SCAN single point, 8 runs: from 12 s (26 atoms, 90 k-points, spin-polarised, light settings) to 48 s (52 atoms, 48 k-points, spin-polarised, light settings) on 16 vCPUs (AMD EPYC), summing to 3.2 min.", "Our DFT code, r²SCAN relaxation, 2 runs (26 atoms, 108 k-points, spin-polarised, 6 steps): 40 to 57 s each on 16 vCPUs (AMD EPYC).", "Our DFT code, r²SCAN single point with band energies (26 atoms, 126 k-points, bands at 90 k-points): 23 s on 16 vCPUs (AMD EPYC).", "Our DFT code, r²SCAN single point with density of states (26 atoms, 64 k-points, 512-point k-mesh for the density of states): 16 s on 16 vCPUs (AMD EPYC).", "Our DFT code, r²SCAN+SOC single point with density of states (26 atoms, 64 k-points, 512-point k-mesh for the density of states): 62 s on 16 vCPUs (AMD EPYC).", "Together these used 1.9 vCPU-hours."]}}